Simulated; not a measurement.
{"fragment": "Al(CH3)2Cl", "formula": "AlC2H6Cl", "covered_by": "Al*, 24 in the cell, or 17.2 a nm²", "face": "Al₃Ta(110)", "about": "Part of a network of reactions for the thermal atomic layer deposition of Al3Ta on itself. The slab was cut from the crystal at rev-vdW-DF2's lattice (a = 3.846, c = 8.550 Å), and is 8.1 Å thick, with its lowest 57% of atoms held and Al outermost. In rev-vdW-DF2 it had the lowest surface energy of 23 endings of 9 low-index faces that aren't polar, each in its smallest cell, at chemical potentials midway between those of the film's equilibria with its two neighbouring solids. In rev-vdW-DF2's tests of this slab with Cl, CO and an adatom, a finer k-mesh than the energies' moved an energy of adsorption by up to 0.01 eV (0.7%), a wider cell (where the site was the same) by 0.01 eV (0.6%), and more held layers by 0.04 eV (2.3%), where the percentages are of those energies' mean size.", "method": "Plane-wave PAW DFT in our DFT code. rev-vdW-DF2 made the structures and vibrations, from starts that learned potentials proposed, and r²SCAN+rVV10, optB88-vdW and RPBE are single points on those structures. optB88-vdW is close kin to rev-vdW-DF2, so their agreement shows little. RPBE has no dispersion, so it binds large fragments too weakly, to the slab and to each other. A star marks what is adsorbed. Energies are electronic, with no zero-point energy unless they say so. PET-MAD ran with D3 dispersion. The slab is Al66Ta18, with its lowest 48 atoms held, in a cell of 1.40 nm² by 27.5 Å, with a dipole correction. Its k-mesh is 2×2 shifted for structures and 3×3 for energies, which are extrapolated from a Gaussian smearing of 0.2 eV. Each energy had a search for lower electronic states. rev-vdW-DF2's also tested for a magnet, and the other methods have spin only where it found one. In a bond or a structure the slab's atoms are marked (s) and the layer's (l), and z is from the slab's highest atom under the layer alone. Atoms count as bonded within 1.22 times the sum of their covalent radii plus 0.1 Å, and hollows of different stacking aren't told apart. Wavenumbers are with the slab held still, so by the reduced mass the stretch of a bond to one of its atoms is too low, by up to about half where that atom is much the lighter. The layer is held still too, so the stretch of a heavy atom's bond to one of its light atoms can be several times too low. The layer serves as the surface. Its atoms stay near their places in the lowest arrangement found in which all touch the slab, and none of the slab's moves by over about 1.8 Å. Each energy is taken against that layer alone. Whatever the equation names is added to the whole layer. Whether such a layer would form, or last at a process's temperature, isn't tested here.", "the_layer_alone_in_rev-vdW-DF2": {"copies_by_their_bonds": {"Al to 1 Al": 12, "Al to 5 Al": 6, "Al to 4 Al and 1 Ta": 6}, "contacts_of_bonding_length_between_copies": {"Al–Al": 72}}, "known_errors": ["Against 9 binding energies of H, O and small molecules on Ru, Rh and Ir, derived from measurements, the mean absolute error was 0.33 eV (29% of the mean size) in rev-vdW-DF2, 0.49 (43%) in r²SCAN+rVV10, 0.33 (29%) in optB88-vdW and 0.29 (25%) in RPBE. In rev-vdW-DF2, all of them were too strong. RPBE's error is mostly that of NH₃ and two alkanes, which it binds too weakly or not at all. In rev-vdW-DF2, 7 differences between them of over 0.2 eV (0.61 on average) were 25% off, and 100% had the right sign. So rev-vdW-DF2 missed our pass mark (0.2 eV and 25%, with differences under 50% off and 85% right in sign). Trends between faces are barely tested. No measured case had a halogen, a precursor or a large ligand, or was on Mo or a compound.", "In all 26 whole reactions that were checked against tabulated enthalpies (of metal halides, carbonyls and RuO₄), all four methods put the way from the gaseous precursor to the film too far uphill, by a mean 1.6 to 1.9 eV a molecule (47% to 57% of the mean size). Their spread doesn't show this error, and how it's shared among the steps is unknown.", "That check is of clean faces. Among spectators only two values were checked, water's binding among O on Ru and CO's barrier to burning among O on Rh (with 0.44 of a layer, against the measured 0.5), and the mean absolute error was 0.18 eV (20% of the mean size) in rev-vdW-DF2, 0.33 (37%) in r²SCAN+rVV10, 0.18 (21%) in optB88-vdW and 0.27 (30%) in RPBE. These are too few for a pass.", "A lower arrangement may exist. A fragment that is no step's reactant has seldom had such a start.", "Of 161 random states and tops on covered faces, a search twice as long from another seed found one lower by over 0.1 eV for 29 (18%), by 1.12 eV at most, and only a higher one for 25. It found one for 1 of the 2 that had none.", "In 14 random cases with no spin in the narrower cells, VASP's r²SCAN+rVV10 gave the saddles' heights over their two ends within 0.008 eV of this program's on average (1.0% of their mean size), and 0.04 eV at worst."], "search": "The learned potential PET-MAD relaxed 112 starts, and then 64 changes to the lowest. The starts brought the free molecule down onto the layer, and as that could bond its centre to the surface, 48 more were docked. Another learned potential relaxed the lowest again, with more starts. DFT relaxed 5 of the proposed structures.", "reaction": "Al(CH3)2Cl(g) → Al(CH3)2Cl*", "its_energy_eV": {"covered": {"rev-vdW-DF2": -0.92, "r²SCAN+rVV10": -0.91, "optB88-vdW": -1.02, "RPBE": -0.18, "range": "0.84 eV, 111% of their mean size (0.11 eV without RPBE)", "signs": "agree"}, "clean": {"rev-vdW-DF2": -1.51, "r²SCAN+rVV10": -1.69, "optB88-vdW": -1.48, "RPBE": -0.62}}, "rise_from_the_clean_face_eV": {"rev-vdW-DF2": 0.59, "r²SCAN+rVV10": 0.79, "optB88-vdW": 0.46, "RPBE": 0.44, "range": "0.35 eV, 61% of their mean size (0.33 eV without RPBE)", "signs": "agree"}, "in_rev-vdW-DF2": {"bonded": "Al to 2 Al; Cl to 1 Al", "bonded_on_the_clean_face": "Al to 3 Al and 1 Ta; C to 1 Al; Cl to 1 Al", "bonds_to_the_slab_Å": {"Al1–Al(l)": [2.71, 3.15], "Cl10–Al(l)": [2.39]}, "own_bonds_Å": {"Al1–C2": 1.97, "Al1–C6": 1.97, "Al1–Cl10": 2.34}, "bader_charge_e": -0.26, "bader_charges_e": {"Al1": 2.09, "C2": -0.71, "C6": -0.71, "Cl10": -0.89}, "work_function_eV": {"the_layer_alone": 4.35, "with_it": 4.45}, "structure_Å": "Al1 0.00 0.00 5.34; C2 0.06 1.83 6.05; H3 0.38 1.82 7.11; H4 -0.93 2.32 6.00; H5 0.77 2.47 5.50; C6 -1.06 -1.49 6.06; H7 -0.91 -2.42 5.49; H8 -0.77 -1.68 7.10; H9 -2.14 -1.26 6.04; Cl10 2.22 -0.75 5.28; Al(l) -0.65 0.22 2.71; Al(l) 2.11 -0.04 3.01"}, "run_times": ["a search for a fragment's layers with the learned potential PET-MAD (114 atoms): 2,377 s on 16 vCPUs (AMD EPYC).", "anneals by molecular dynamics, and relaxations with a learned potential, and not DFT (108 atoms): 143 s on one shared H100.", "relaxations with a learned potential, and not DFT, 2 runs (108 to 118 atoms): 1 to 42 s each on one shared H100.", "rev-vdW-DF2 relaxation of a slab in our DFT code, 7 runs (108 to 118 atoms): 69 to 540 s each on 16 vCPUs (AMD EPYC, Intel Xeon).", "rev-vdW-DF2 single point on a slab in our DFT code, with a search for lower electronic states, 4 runs (108 to 118 atoms): 64 to 701 s each on 16 vCPUs (AMD EPYC, Intel Xeon).", "a search for a fragment's poses with the learned potential PET-MAD (118 atoms): 1,058 s on 16 vCPUs (Intel Xeon).", "r²SCAN+rVV10 single point on a slab in our DFT code, with a search for lower electronic states, 2 runs (108 to 118 atoms): 146 to 228 s each on 16 vCPUs (AMD EPYC, Intel Xeon).", "optB88-vdW single point on a slab in our DFT code, with a search for lower electronic states, 2 runs (108 to 118 atoms): 74 to 101 s each on 16 vCPUs (Intel Xeon).", "RPBE single point on a slab in our DFT code, with a search for lower electronic states, 2 runs (108 to 118 atoms): 95 to 106 s each on 16 vCPUs (Intel Xeon).", "rev-vdW-DF2 force constants of an adsorbate by finite differences in our DFT code, 2 runs (118 atoms): 758 to 2,091 s each on 16 vCPUs (AMD EPYC, Intel Xeon)."]}